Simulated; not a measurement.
{"series": "Added Cl atoms in amorphous In–Ga–Zn oxide (In:Ga:Zn = 2:1:1)", "what_changes": "the site", "about": "These values are gathered from the members' own records, and the series may have further members that aren't given here. A pair of members is compared in the methods that have both. The methods disagree on it if two put it in opposite orders, each by more than any stated margin, and it's otherwise too close to tell if one is within that margin. Signs are counted likewise. A percentage is null where the mean size is within the margin. Agreement between methods doesn't show that they're right.", "quantities": [{"quantity": "the formation energy at charge −1, in eV", "methods_and_checks": ["Plane-wave PAW DFT in our DFT code, in periodic amorphous cells of about 72 metal atoms that a learned potential quenched and r²SCAN relaxed. r²SCAN found the structures, and the hybrids are single points there. DD-PBE0 has 1/ε∞ of exact exchange, and HISS is a double range-separated hybrid. Each site is an O that was chosen at random, apart from its cell's others. \"HSE06, relaxed\" is no single point, but has each structure converged again in HSE06. At each charge DFT relaxed starting structures about the site. Where a first round of those gave a form of the wanted sort, with an even number of electrons, a learned potential proposed more. The lowest form of that sort was taken, which needn't be the lowest in the cell. Where hops were searched, it then settled, step by step, into any lower minimum that it reaches with its charge kept, either over less than 0.2 eV or, if that minimum is no hop away, by a way no higher than its lowest hop. The film wasn't annealed about it. Only the ion Cl⁻ was searched, between the film's atoms or in the place of an O that it pushes out. The first starts lay within about 3.5 Å of the chosen O, and were followed wherever they relaxed to. A formation energy has the Fermi level at the same method's conduction edge, counts Cl from ½Cl₂ at rest, and has Kumagai and Oba's correction for a charge's images. A site that has no such form, as one that traps nothing, has no value. At 30 sites of ten such defects in three compositions, r²SCAN's search was repeated with up to twice the starts and other random shakes. Of their 55 forms, 51 kept their energy within 0.05 eV. The other four differed by 0.3 to 0.5 eV (20 to 35% of r²SCAN's mean gap), two each way, so a search can miss a lower form. In cells four times as large, relaxed again in r²SCAN at the lower cutoff and with no new search, 55 formation energies moved by 0.13 eV, and 39 levels by 0.12 (root mean squares; both about 9% of that gap). Those of charged added O, of two holes and of two trapped electrons moved by up to 0.5. At the same structures, 16 r²SCAN levels differed in VASP by 0.04 eV, and 47 formation energies by 0.08 (root mean squares; 3 and 6% of that gap). No energy or level of this defect in an amorphous film was compared with a measurement, so those and their trends with composition are unchecked. In crystals, the enthalpies of making ZnCl₂, GaCl₃ and InCl₃ from their metals' oxides and Cl₂, with O₂ given off, were compared with measured ones, at 298 K and with r²SCAN's harmonic modes. HSE06's were 0.06 eV off for each Cl (a root mean square; 25% of these small enthalpies), within our bar of 0.2 eV, r²SCAN's 28%, DD-PBE0's 24% and HISS's 9%. HSE06's changes between metals were off by 12% of the measured changes, within our bar of 50%. None has dispersion, which would lower these open crystals, so errors may cancel there. HSE06's gap of amorphous InGaZnO₄ is 21% under measured ones, and DD-PBE0's and HISS's are 8 to 9% over."], "members": [{"member": "cell 1, site 106", "note": "Its own metals are In3Ga. A form of it settled lower while its hops were searched.", "r²SCAN": -0.41, "HSE06": -0.29, "DD-PBE0": -0.7, "HISS": -0.88, "HSE06, relaxed": -0.31}, {"member": "cell 2, site 107", "note": "Its own metals are In3. Its defect led to a lower form of the cell. A form of it settled lower while its hops were searched.", "r²SCAN": -1.01, "HSE06": -0.77, "DD-PBE0": -1.18, "HISS": -1.38, "HSE06, relaxed": -0.79}, {"member": "cell 3, site 146", "note": "Its own metals are InZn2. A form of it settled lower while its hops were searched.", "r²SCAN": -1.02, "HSE06": -0.93, "DD-PBE0": -1.36, "HISS": -1.72, "HSE06, relaxed": -0.97}, {"member": "cell 4, site 132", "note": "Its own metals are InGa.", "r²SCAN": -0.87, "HSE06": -0.81, "DD-PBE0": -1.23, "HISS": -1.53, "HSE06, relaxed": -0.84}, {"member": "cell 5, site 77", "note": "Its own metals are In2.", "r²SCAN": -1.8, "HSE06": -1.62, "DD-PBE0": -2.0, "HISS": -2.03, "HSE06, relaxed": -1.65}, {"member": "cell 6, site 131", "note": "Its own metals are In5.", "r²SCAN": -0.27, "HSE06": -0.11, "DD-PBE0": -0.53, "HISS": -0.66, "HSE06, relaxed": -0.15}, {"member": "cell 7, site 160", "note": "Its own metals are In2Zn. A form of it settled lower while its hops were searched.", "r²SCAN": -1.61, "HSE06": -1.31, "DD-PBE0": -1.7, "HISS": -1.72, "HSE06, relaxed": -1.39}, {"member": "cell 8, site 147", "note": "Its own metals are Zn2.", "r²SCAN": -1.27, "HSE06": -1.15, "DD-PBE0": -1.55, "HISS": -1.68, "HSE06, relaxed": -1.18}], "agreement": {"margin": 0.05, "all methods": {"on_each_member's_sign": {"agree": 8, "disagree": 0}, "on_each_pair's_order": {"agree": 23, "disagree": 1, "too_close_to_tell": 4}}, "HSE06 against r²SCAN": {"on_each_member's_sign": {"agree": 8, "disagree": 0}, "on_each_pair's_order": {"agree": 26, "disagree": 0, "too_close_to_tell": 2}, "mean_difference": 0.159, "mean_absolute_difference_as_percent_of_the_mean_size": 15.4, "mean_absolute_difference_in_changes_between_members_as_percent_of_their_mean_size": 14.8}, "DD-PBE0 against r²SCAN": {"on_each_member's_sign": {"agree": 8, "disagree": 0}, "on_each_pair's_order": {"agree": 26, "disagree": 0, "too_close_to_tell": 2}, "mean_difference": -0.249, "mean_absolute_difference_as_percent_of_the_mean_size": 24.1, "mean_absolute_difference_in_changes_between_members_as_percent_of_their_mean_size": 16.9}, "HISS against r²SCAN": {"on_each_member's_sign": {"agree": 8, "disagree": 0}, "on_each_pair's_order": {"agree": 23, "disagree": 1, "too_close_to_tell": 4}, "mean_difference": -0.417, "mean_absolute_difference_as_percent_of_the_mean_size": 40.4, "mean_absolute_difference_in_changes_between_members_as_percent_of_their_mean_size": 36.8}, "HSE06, relaxed against r²SCAN": {"on_each_member's_sign": {"agree": 8, "disagree": 0}, "on_each_pair's_order": {"agree": 26, "disagree": 0, "too_close_to_tell": 2}, "mean_difference": 0.123, "mean_absolute_difference_as_percent_of_the_mean_size": 11.9, "mean_absolute_difference_in_changes_between_members_as_percent_of_their_mean_size": 13.3}}}, {"quantity": "the barrier of the lowest hop found at charge −1 (Cl moves to another place), in eV", "methods_and_checks": ["Plane-wave PAW DFT in our DFT code, in periodic amorphous cells of about 72 metal atoms that a learned potential quenched and r²SCAN relaxed. r²SCAN found the structures, and the hybrids are single points there. DD-PBE0 has 1/ε∞ of exact exchange, and HISS is a double range-separated hybrid. Each site is an O that was chosen at random, apart from its cell's others. \"HSE06, relaxed\" is no single point, but has each structure converged again in HSE06. At each charge DFT relaxed starting structures about the site. Where a first round of those gave a form of the wanted sort, with an even number of electrons, a learned potential proposed more. The lowest form of that sort was taken, which needn't be the lowest in the cell. Where hops were searched, it then settled, step by step, into any lower minimum that it reaches with its charge kept, either over less than 0.2 eV or, if that minimum is no hop away, by a way no higher than its lowest hop. The film wasn't annealed about it. Only the ion Cl⁻ was searched, between the film's atoms or in the place of an O that it pushes out. The first starts lay within about 3.5 Å of the chosen O, and were followed wherever they relaxed to. A hop moves the defect by over 1.5 Å, or changes which anions are bonded to each other. It keeps its charge all the way, and in r²SCAN has a barrier back of at least 0.15 eV. Ways on which the charge leaves for a band weren't aimed at, and don't count. A move of under 2.5 Å counts only if the ion both loses a metal and gains one. Changing places with an O was hardly searched. A hop may only cross the void that it's in, and leaving that can take several times as much, so the lowest doesn't show how mobile it is. A hop's barrier is r²SCAN's highest saddle over the start, with no zero-point energy or correction for images. Where it has several, those within 0.1 eV of that one were tested too, and some lower ones, as where its prefactor is large. Its rate adds the waiting time over any of them that lengthens the wait by a quarter or more in some method. An untested one may still be the slowest. A rate is along that one way, and counts no time in any minimum but the start. A hop's end may fall further. A single hop may be undone, so these aren't the activation energies of diffusion. A hop is a site's lowest of its sort in r²SCAN, even where the defect would sooner ionise. A site has no value where none of that sort was converged, and may have none where its search suggests a lower one, so those that have one needn't be typical. Nor has it one in a method in which the hop is shallow, with a filled level at its start or a counted saddle over the conduction edge or within 0.3 eV of it. Of a site's hops that end with the same sort of bonds among anions, only the lowest counts, and none does where a lower way was left unjoined. At 14 sites of seven such defects in two compositions, r²SCAN's search was repeated with about twice the starts and paths. Two, of F and Cl in an O's place, found lower starts and hadn't ended. Of the others' 14 lowest barriers, eight stayed within 0.05 eV, and six fell, by 3 to 23%, so a lower hop is often missed. Converged again in cells four times as large, in r²SCAN at the lower cutoff, 13 barriers moved by 0.06 eV (root mean square; 4% of their mean), and one of them by about 20%. Another, which moves 26 atoms, didn't converge there. At the same structures, 94 r²SCAN barriers, none of them O₂'s, differed in VASP by 0.05 eV (root mean square; 4% of their mean), and the oxide ion's by 9%. Against the RPA at the same structures, 131 barriers of F, Cl, N₂ and the oxide ion differed by 8% in r²SCAN, 4% in HSE06, 5% in DD-PBE0 and 14% in HISS (root mean squares, over their mean of 1.3 eV). These defects' prefactors weren't tested, and nor was the harmonic approximation. We know of no measured barrier or rate that is surely this defect's, so these values are unchecked."], "members": [{"member": "cell 1, site 106", "note": "Its own metals are In3Ga. It starts from a lower form than the first search's, into which it settled.", "r²SCAN": 1.64, "HSE06": 1.73, "DD-PBE0": 1.74, "HISS": 1.85, "HSE06, relaxed": 1.73}, {"member": "cell 2, site 107", "note": "Its own metals are In3. Its defect led to a lower form of the cell. It starts from a lower form than the first search's, into which it settled.", "r²SCAN": 1.98, "HSE06": 1.98, "DD-PBE0": 2.0, "HISS": 2.09, "HSE06, relaxed": 1.98}, {"member": "cell 3, site 146", "note": "Its own metals are InZn2. It starts from a lower form than the first search's, into which it settled.", "r²SCAN": 1.47, "HSE06": 1.59, "DD-PBE0": 1.63, "HISS": 1.89}, {"member": "cell 5, site 77", "note": "Its own metals are In2.", "r²SCAN": 1.82, "HSE06": 1.78, "DD-PBE0": 1.76, "HISS": 1.7, "HSE06, relaxed": 1.78}, {"member": "cell 6, site 131", "note": "Its own metals are In5.", "r²SCAN": 1.6, "HSE06": 1.69, "DD-PBE0": 1.73, "HISS": 1.92, "HSE06, relaxed": 1.68}, {"member": "cell 7, site 160", "note": "Its own metals are In2Zn. It starts from a lower form than the first search's, into which it settled.", "r²SCAN": 1.88, "HSE06": 2.0, "DD-PBE0": 2.01, "HISS": 2.21, "HSE06, relaxed": 2.02}, {"member": "cell 8, site 147", "note": "Its own metals are Zn2.", "r²SCAN": 0.61, "HSE06": 0.64, "DD-PBE0": 0.64, "HISS": 0.63, "HSE06, relaxed": 0.63}], "agreement": {"margin": 0.05, "all methods": {"on_each_member's_sign": {"agree": 7, "disagree": 0}, "on_each_pair's_order": {"agree": 14, "disagree": 4, "too_close_to_tell": 3}}, "HSE06 against r²SCAN": {"on_each_member's_sign": {"agree": 7, "disagree": 0}, "on_each_pair's_order": {"agree": 18, "disagree": 0, "too_close_to_tell": 3}, "mean_difference": 0.0586, "mean_absolute_difference_as_percent_of_the_mean_size": 4.5, "mean_absolute_difference_in_changes_between_members_as_percent_of_their_mean_size": 15.1}, "DD-PBE0 against r²SCAN": {"on_each_member's_sign": {"agree": 7, "disagree": 0}, "on_each_pair's_order": {"agree": 17, "disagree": 0, "too_close_to_tell": 4}, "mean_difference": 0.0729, "mean_absolute_difference_as_percent_of_the_mean_size": 5.7, "mean_absolute_difference_in_changes_between_members_as_percent_of_their_mean_size": 19.0}, "HISS against r²SCAN": {"on_each_member's_sign": {"agree": 7, "disagree": 0}, "on_each_pair's_order": {"agree": 14, "disagree": 4, "too_close_to_tell": 3}, "mean_difference": 0.184, "mean_absolute_difference_as_percent_of_the_mean_size": 13.9, "mean_absolute_difference_in_changes_between_members_as_percent_of_their_mean_size": 47.6}, "HSE06, relaxed against r²SCAN": {"on_each_member's_sign": {"agree": 6, "disagree": 0}, "on_each_pair's_order": {"agree": 12, "disagree": 0, "too_close_to_tell": 3}, "mean_difference": 0.0483, "mean_absolute_difference_as_percent_of_the_mean_size": 3.9, "mean_absolute_difference_in_changes_between_members_as_percent_of_their_mean_size": 15.6}}}]}